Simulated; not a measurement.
{"formula": "RbSmMgS3", "space_group": "P2_1/m", "property": "core-level shift in X-ray photoemission", "of": {"line": "S 2p", "reference": "2H-TaS₂, in space group 194"}, "method": {"name": "r²SCAN without spin–orbit coupling, with a core electron taken out of one atom in a supercell of 48 atoms, and the valence electrons relaxed (ΔSCF). Our own script subtracts the reference crystal's result", "program": "VASP 6.6.1, with our DFT code and pydefect 0.10.1 for a charged supercell's images", "known_error": "In our tests on 31 lines of mostly covalent crystals with a gap and no oxygen or halogen, it missed the measured shifts by 0.3 eV on average, usually too high, and by about 0.9 in diamond, AlN and ZnS, while in ionic oxides most shifts were about 1 eV too high."}, "notes": ["The hole leaves the supercell charged. The screening part includes a correction of +0.48 eV for its periodic images, with the electrons' permittivity of 3.3 to 4.3 that our DFT code gives in r²SCAN.", "Counted from the valence band's top, as the known error's measurements of such crystals are too, a shift tells as much of that top as of the atom's charge. Counted from the Fermi level, as most spectra are, the line would lie higher by up to that top's real distance from the conduction band. The top is r²SCAN's, whose error differs between kinds of state, so a small shift between two crystals with unlike tops may be the functional's.", "The 4f electrons of Sm are held in the core, so the line is counted from a valence band's top that leaves out their levels, though those may be the real crystal's highest filled ones.", "The sites of S are numbered as the structure lists them, and a value without a site is the mean over its atoms.", "A positive shift is a higher binding energy than the reference's. The initial-state part is from the level's depth in the ground state, and the screening part is positive where the hole is screened less well than in the reference. Satellites, vibrations and surfaces are left out.", "The level's depth is from the crystal's own cell, and the screening part from two runs of the supercell with the same settings, with the hole and without. There the hole's atom is a species of its own, and the others may have softer PAW files.", "The reference was calculated at its measured structure.", "The remaining notes are on the crystal's structure and ground state.", "Sm is calculated as trivalent, with its 4f electrons held in the core, so their moment and levels are left out. Its PAW file is pslibrary's, regenerated with an added f projector that was set by agreement with VASP.", "Sm's empty 4f level may really lie below the conduction band, and narrow the gap.", "The gap in r²SCAN+rVV10 is usually too narrow, unless a real 4f level lies inside it."], "structure": {"cell": {"a": 8.949, "b": 4.155, "c": 9.65, "beta": 106.38}, "sites": [["Rb", "2e", 0.2047, 0.25, 0.2303], ["Sm", "2e", 0.6672, 0.25, 0.1358], ["Mg", "2e", 0.0854, 0.25, 0.6092], ["S", "2e", 0.1194, 0.25, 0.8626], ["S", "2e", 0.5349, 0.25, 0.844], ["S", "2e", 0.8102, 0.25, 0.46]], "relaxed_in": "r²SCAN+rVV10", "starting_structure": "a calculated one from the Alexandria database"}, "values": {"binding_energy_from_the_valence_band_top_eV": 160.02, "binding_energy_shift_eV": -0.79, "initial_state_part_eV": -1.85, "screening_part_eV": 1.06, "binding_energy_from_the_valence_band_top_by_site_eV": {"S1": 159.84, "S2": 159.72, "S3": 160.49}, "binding_energy_shift_by_site_eV": {"S1": -0.97, "S2": -1.09, "S3": -0.32}, "initial_state_part_by_site_eV": {"S1": -2.02, "S2": -2.04, "S3": -1.5}, "screening_part_by_site_eV": {"S1": 1.05, "S2": 0.95, "S3": 1.18}, "counted_from": "the valence band's top", "reference_counted_from": "the Fermi level"}, "ground_state": {"method": "r²SCAN+rVV10", "program": "our DFT code", "energy_above_hull_meV_per_atom": 87, "magnetic_order_without_4f_moments": "none"}, "run_times": {"this_property": ["Our DFT code, r²SCAN DFPT permittivity and Born charges with their ground state (12 atoms, 30 k-points, 256-point k-mesh for the field's response in a reduced basis, 480-point k-mesh for the sum of the electric susceptibility): 2.8 min on 16 vCPUs (Intel Xeon).", "pydefect, image-charge correction: 1 s on 4 vCPUs (Intel Xeon).", "Its runs, timed or not, include those on its reference."]}}